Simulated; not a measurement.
{"formula": "ZnGa2Se4", "space_group": "I-4", "property": "Pockels effect", "method": {"name": "r²SCAN perturbation theory for χ⁽²⁾, the Raman tensors, the Born charges and the vibrations at Γ, in a clamped cell at 0 K and at low optical frequency", "program": "The DFT code, with our own scripts for combining those by Veithen, Gonze and Ghosez's formula", "known_error": "In our tests on ten bulk crystals with gaps over 1.5 eV in r²SCAN, a main entry was typically 16% from the measured one and 0.6 to 1.3 times it, but three or four times off against films of AlN and GaN, and other entries were rougher."}, "notes": ["r is in Voigt's notation, with x, y and z along a, b and c. Symmetry gives the entries that aren't listed, and all change sign in the inverted crystal.", "Each largest value is over all polarisations of the light and directions of the field. The field's sense, which isn't given, is the one that makes r positive, and its parts' signs follow that.", "A field E changes the refractive index n by −n³rE/2.", "The remaining notes are on the crystal's structure and ground state.", "The gap in r²SCAN is typically 20 to 30% too narrow, by our tests."], "structure": {"cell": {"a": 5.569, "c": 10.929}, "sites": [["Zn", "2a", 0, 0, 0], ["Ga", "2b", 0, 0, 0.5], ["Ga", "2c", 0, 0.5, 0.25], ["Se", "8g", 0.2362, 0.257, 0.6322]], "relaxed_in": "r²SCAN", "starting_structure": "a calculated one from the Materials Project"}, "values": {"largest_r_pm_per_V": 3.85, "largest_n3r_pm_per_V": 67.2, "largest_n3r_over_the_permittivity_along_the_field_pm_per_V": 6.89, "of_the_largest_r": {"light_polarised": "at θ = 54° from z and φ = −42° from x", "field": "at θ = 56° from z and φ = −42° from x", "electrons_part_pm_per_V": 3.65, "ions_part_pm_per_V": 0.2, "clamped_permittivity_along_the_field": 9.77, "vibrations_that_give_most": [{"frequency_cm-1": 82, "part_pm_per_V": 0.31, "kinetic_energy": "59% on Se, 24% on Zn and 17% on Ga"}, {"frequency_cm-1": 234, "part_pm_per_V": -0.26, "kinetic_energy": "52% on Ga and 48% on Se"}, {"frequency_cm-1": 127, "part_pm_per_V": 0.21, "kinetic_energy": "64% on Se and 35% on Ga"}]}, "r_pm_per_V": {"r41": -3.33, "r63": -3.27, "r51": 0.37, "r13": 0.33}, "electrons_parts_pm_per_V": {"r41": -3.13, "r63": -3.2, "r51": 0.26, "r13": 0.27}, "ions_parts_pm_per_V": {"r41": -0.2, "r63": -0.07, "r51": 0.11, "r13": 0.06}, "refractive_indices_for_light_polarised": {"across c": 2.585, "along c": 2.615}}, "ground_state": {"method": "r²SCAN", "program": "dft", "energy_above_hull_meV_per_atom": 0, "magnetic_order": "none"}, "notes_on_the_results": {"notes": ["The electrons' response keeps r²SCAN's own gap, which is about 2.0 eV on its k-mesh, though a mesh can miss the band edges. The cell is clamped, as above its acoustic resonances, so the part that a piezoelectric strain adds is left out.", "The product n³r is largest for about the same light and field as r.", "The ratio of n³r to the clamped permittivity along the field is largest for about the same light and field as r."]}, "run_times": {"this_property": ["r²SCAN DFPT Raman tensors and χ⁽²⁾ with their ground state (7 atoms, 4×4×4 k-mesh, 7×7×7 k-mesh for the density and further k-points of its own for the field's response): 3.3 min on 16 vCPUs (AMD EPYC).", "r²SCAN DFPT Γ-point phonons, permittivity and Born charges with their ground state (7 atoms, 5×5×5 k-mesh, further k-points of its own for the field's response): 41 s on 16 vCPUs (AMD EPYC).", "Together these used 64 vCPU-minutes."]}}